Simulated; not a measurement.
{"formula": "CdS", "space_group": "P6_3mc", "property": "large polarons", "method": {"name": "r²SCAN+rVV10, by Fröhlich's model and Feynman's solution of it, from the band masses, the Born charges and the vibrations at Γ, with the response to a field in r²SCAN", "program": "dft", "known_error": "In our tests on six simple semiconductors and halides, the electrons' coupling lay within 20% of the value that follows from measurements in five (listed by Devreese, arXiv:cond-mat/0004497) and was half of it in CuCl (whose measured phonon we took from memory), and holes, edges of d or f bands and compounds of Pb, Bi or Po weren't tested."}, "notes": ["Masses are in electron masses, at the polar phonons' energy from each band edge, and α is the Fröhlich coupling. The model leaves out short-range forces, which can trap a carrier whatever its α.", "The remaining notes are on the crystal's structure and ground state.", "The gap in r²SCAN+rVV10 is typically 20 to 30% too narrow, by our tests."], "structure": {"cell": {"a": 4.146, "c": 6.731}, "sites": [["Cd", "2b", "1/3", "2/3", 0], ["S", "2b", "1/3", "2/3", 0.3773]], "relaxed_in": "r²SCAN+rVV10", "starting_structure": "a measured one from the Crystallography Open Database"}, "values": {"electron_frohlich_coupling": 0.538, "electron_polaron_binding_meV": 20, "electron_polaron_mass_m_e": 0.18, "hole_frohlich_coupling": 1.26, "hole_polaron_binding_meV": 47, "hole_polaron_mass_m_e": 1.5, "mean_longitudinal_polar_phonon_meV": 37}, "ground_state": {"method": "r²SCAN+rVV10", "program": "dft", "energy_above_hull_meV_per_atom": 0, "magnetic_order": "none"}, "notes_on_the_results": {"notes": ["ε∞ is 5.39 and ε₀ is 8.72, and 1/ε∞ − 1/ε₀, as a mean over directions, is 0.0708. The longitudinal polar modes that screen most lie at about 37 meV.", "Electrons, at Γ: the conductivity mass is 0.16, and α uses ⟨√m⟩² = 0.16. Summed over the polar modes, α is 0.54, and with a mean phonon of 37 meV the length √(ħ/2mω) is 25.6 Å. The polaron is bound by 20.0 meV, and its mass is 0.18.", "Holes, at Γ: the conductivity mass is 1.2, and α uses ⟨√m⟩² = 0.86, over 3 bands. Summed over the polar modes, α is 1.26, and with a mean phonon of 37 meV the length √(ħ/2mω) is 10.9 Å. The polaron is bound by 47.4 meV, and its mass is 1.5. By direction and band, the masses run from about 0.14 to 1.7 or more, so one mass stands for them only roughly.", "Each band within 0.12 eV of an edge is calculated out to 0.4 Å⁻¹ from it, and interpolated smoothly between the calculated directions. The conductivity mass is from the carriers' mean squared speed in those bands, by Boltzmann's weights. Their kT is set to two fifths of the phonons' energy, so that a parabolic band's current would be carried at that energy.", "For the coupling and the range of masses, a band is taken as a parabola in each direction, which understates α and the polaron's mass where it flattens further out. Where it doesn't reach the phonons' energy, the parabola is fitted where it comes nearest to that, and is rough. In the coupling, a split-off band counts by its Boltzmann factor at 300 K, or is left out if it's over 0.04 eV away and flat in some direction. A polaron's mass is the conductivity mass times the factor that Feynman's whole solution gives for the ellipsoid that best fits its band."]}, "run_times": {"this_property": ["r²SCAN+rVV10 finite-difference Γ-point phonons with their ground state (4 atoms, 196 k-points): 87 s on 4 vCPUs (Intel Xeon).", "r²SCAN DFPT permittivity and Born charges with their ground state (4 atoms, 196 k-points, 600-point k-mesh for the field's response in a reduced basis): 86 s on 4 vCPUs (Intel Xeon).", "r²SCAN+rVV10 single point with band energies (4 atoms, 144 k-points, bands at 42 k-points): 5 s on 4 vCPUs (AMD EPYC).", "Together these used 12 vCPU-minutes."]}}